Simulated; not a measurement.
{"formula": "Hf3Al2N", "space_group": "P4_132", "property": "magnetic moments under pressure", "method": {"name": "r²SCAN, from cells of slightly less and more volume with the shape and atoms relaxed, at 0 K", "program": "dft", "known_error": "In our tests of r²SCAN on three strongly magnetic metals, the net moment's fall with pressure was within 12% of the measured one in two of them, but three times too small in YFe₂, and in 29 crystals whose d ln m/d ln V was 1 or more, another meta-GGA found no magnetic order in half, and typically differed by a factor of two in the rest."}, "notes": ["The values leave out spin–orbit coupling."], "caution": "The crystal's structure or ground state is in some doubt; see the notes after the results.", "structure": {"cell": {"a": 7.289}, "sites": [["Hf", "12d", 0.125, 0.2068, 0.4568], ["Al", "8c", 0.0721, 0.0721, 0.0721], ["N", "4a", 0.375, 0.375, 0.375]], "relaxed_in": "r²SCAN", "starting_structure": "a calculated one from the Alexandria database"}, "values": {"log_moment_slope_with_log_volume": -1.81, "hydrostatic_bulk_modulus_GPa": 159}, "ground_state": {"method": "r²SCAN", "program": "dft", "energy_above_hull_meV_per_atom": 59, "magnetic_order": "ferromagnetic", "kind_of_order_is_decided_in_this_method": false}, "notes_on_the_results": {"notes": ["With 2% less and more volume (steps of 0.02 in ln V), and the shape and atoms relaxed, in the same magnetic order, the pressure changes by +3.31 and −3.05 GPa, which is a bulk modulus of 159 GPa.", "The integral of the spin density's size, which is 0.08 μB per atom, changes by +3.13% when squeezed and by −4.11% when stretched, so d ln m/d ln V is −1.81. The net moment changes by +0.016 and −0.020 μB per formula unit.", "The remaining notes are on the crystal's structure and ground state.", "The magnetic order is undecided, since the lowest states are too close to rank with confidence. DFT often gives a metal weak moments that the real one lacks, so this one's may not be real."]}, "run_times": {"this_property": ["r²SCAN relaxation in a fixed cell, 3 runs (24 atoms, 256 k-points, spin-polarised): from 47 s (2 steps) to 92 s (4 steps) on 16 vCPUs (AMD EPYC), summing to 3.3 min."]}}